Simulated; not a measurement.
{"formula": "AlHS", "space_group": "Pnnm", "property": "spin–orbit splittings at the band edges", "method": {"name": "r²SCAN with spin–orbit coupling", "program": "dft", "known_error": "In our tests on 11 semiconductors with no atom heavier than tellurium, r²SCAN's split-off energies were typically 5% under the measured ones (in Carrier and Wei, arXiv:cond-mat/0403409), while its gaps are usually too narrow, and its spin splittings have had only one test against measurement (Sakano et al., arXiv:1205.3005)."}, "notes": ["The bands, and so the gap, were made self-consistent with spin–orbit coupling, with no atom moved.", "The crystal has an inversion, which with time reversal keeps every level twofold, so no band's spins are split.", "The remaining notes are on the crystal's structure and ground state.", "The gap in r²SCAN+rVV10 is typically 20 to 30% too narrow, by our tests."], "structure": {"cell": {"a": 4.807, "b": 11.689, "c": 3.635}, "sites": [["Al", "4g", 0.031, 0.1602, 0], ["H", "4g", 0.2423, 0.0576, 0], ["S", "4g", 0.2409, 0.3382, 0]], "relaxed_in": "r²SCAN+rVV10", "starting_structure": "a calculated one, made by putting other elements into a structure from the Materials Project or the Crystallography Open Database and relaxing it with the learned potential PET-OMat"}, "values": {"r²SCAN_gap_without_the_coupling_eV": 3.84, "r²SCAN_gap_with_the_coupling_eV": 3.84, "valence_top_at": "Γ", "conduction_bottom_at": "Γ", "valence_spin_splitting_meV": 0, "valence_spin_splitting_coefficient_α_eV_Å": 0, "conduction_spin_splitting_meV": 0, "conduction_spin_splitting_coefficient_α_eV_Å": 0}, "ground_state": {"method": "r²SCAN+rVV10", "program": "dft", "energy_above_hull_meV_per_atom": 41, "magnetic_order": "none"}, "notes_on_the_results": {"notes": ["Without the coupling, neither edge is a threefold level that lies clear of the other bands, so no split-off energy is given."]}, "run_times": {"this_property": ["r²SCAN single point, 2 runs (12 atoms): 5 s (48 k-points) and 8 s (210 k-points) on 4 vCPUs (AMD EPYC).", "r²SCAN single point with band energies, 2 runs (12 atoms, 48 k-points): 5 s (bands at 4 k-points) and 7 s (bands at 86 k-points) on 4 vCPUs (AMD EPYC).", "r²SCAN+SOC single point with band energies (12 atoms, 48 k-points, with a search for the band edges over many further k-points): 4 s on 16 vCPUs (AMD EPYC).", "Together these used 2.7 vCPU-minutes."]}}